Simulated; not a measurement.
{"formula": "NaY2PaSe6", "space_group": "R3", "property": "electric field gradients and quadrupole couplings", "method": {"name": "r²SCAN+rVV10", "program": "dft", "known_error": "In our tests on 74 crystals, 83 quadrupole couplings of various elements lay typically 10% from the measured ones, and within 25% four times in five, though small ones can be far off."}, "notes": ["The gradients are for atoms at rest. Vzz is the tensor's principal value of largest size. A coupling is the size of eQVzz/h, for the isotope's tabulated quadrupole moment Q (Stone, IAEA, INDC(NDS)-0833, 2021). A site's number counts its element's sites in the structure's order. The gradients are calculated with harder PAW data than usual, which can change the gradients at elements other than Pa by about a tenth.", "Spin–orbit coupling is left out, which can move the gradients at and beside Pa. In our tests it moved some heavy elements' by next to nothing, and Bi's in Bi₂Se₃ by over half.", "The remaining notes are on the crystal's structure and ground state.", "Few compounds of Pa have been made, so a missing competing phase is likelier than usual.", "The gap in r²SCAN+rVV10 is typically 20 to 30% too narrow, by our tests.", "With spin–orbit coupling a gap in r²SCAN+rVV10 is usually too narrow, so it needn't be nearer the real one than the gap without."], "values": {"sites": {"Na": {"Vzz_1e21_V_per_m2": 0.26, "asymmetry": 0.0, "isotope": "23Na", "quadrupole_coupling_size_MHz": 0.663, "highest_NQR_line_MHz": 0.331}, "Y1": {"Vzz_1e21_V_per_m2": -0.48, "asymmetry": 0.0}, "Y2": {"Vzz_1e21_V_per_m2": 0.171, "asymmetry": 0.0}, "Pa": {"Vzz_1e21_V_per_m2": -4.5, "asymmetry": 0.0, "Vzz_axis": "along c"}, "Se1": {"Vzz_1e21_V_per_m2": 2.91, "asymmetry": 0.7}, "Se2": {"Vzz_1e21_V_per_m2": 3.97, "asymmetry": 0.44}}}, "structure": {"cell": {"a": 7.164, "c": 19.398}, "sites": [["Na", "3a", 0, 0, 0], ["Y", "3a", 0, 0, 0.1994], ["Y", "3a", 0, 0, 0.7099], ["Pa", "3a", 0, 0, 0.5158], ["Se", "9b", 0.0086, 0.3576, 0.7748], ["Se", "9b", 0.0492, 0.6911, 0.2745]], "relaxed_in": "r²SCAN+rVV10", "starting_structure": "a calculated one from the Alexandria database"}, "ground_state": {"method": "r²SCAN+rVV10", "program": "dft", "energy_above_hull_meV_per_atom": 56, "magnetic_order": "none"}, "run_times": {"this_property": ["r²SCAN+rVV10 single point with electric field gradients (10 atoms, 162 k-points, 800 eV cutoff): 7.8 min on 4 vCPUs (Intel Xeon)."]}}